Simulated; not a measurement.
{"material": "amorphous SiO₂/largely crystalline HfO₂ with an oxide layer of 75% Na and 25% Mo", "family": "dipole layers between amorphous silica and largely crystalline hafnia", "design": {"dopant": "Na", "codopant": "Mo", "share": 25}, "added_cations_1e14_per_cm2": {"Mo": 1.81, "Na": 5.44}, "method": "Learned potentials made this structure. NEP89 quenched the two films, and PET-MAD relaxed them, and then, with every mass set to 25 u, melted the middle of the stack at 5000 K, held it at 3200 K for 4.5 ps, cooled it to 1400 K in 9 ps and then to 100 K, and relaxed it. r²SCAN at 500 eV (PAW, Γ point, dipole correction) then relaxed it for up to 12 steps, towards 0.12 eV/Å. Atoms tagged 0 stayed where the potentials put them, and those tagged 2 moved as one body. The undoped stacks' and crystalline oxides' values were calculated beforehand in the DFT code, with the same PAW files. A threshold shift is the vacuum step of a blank, which is the same stack with a layer of HfO₂, less this stack's.", "check_against_measurements": "This method missed its check: for six elements, differences between mean shifts were 0.32 V off, where 0.25 was allowed and predicting no change gives 0.44. That supports a large change's direction, and not its size. The other quantities are unchecked. No measured shift was compared for Mo. No measured shift was compared for Na.", "limits": "There is no silicon channel, gate metal or fixed charge, and the layer was put at the interface by hand. The potentials have no explicit long-range electrostatics. PET-MAD's energies favour large dipoles more than r²SCAN's do, so it probably exaggerates differences between layers. The slab's free faces can set its gap. The melt's height is fixed by an assumed volume for each oxide, which the added thickness mostly repeats.", "note": "This is one small glass. Its step scatters from glass to glass by 0.6 to 1.2 V, depending on the layer, so only the mean of many is a prediction. A state's shares are as the DFT code divides it among the atoms, and another division would give other shares.", "zero_of_the_shifts": "The blank only adds HfO₂ to HfO₂, which should shift nothing, yet its vacuum step lies 0.26 ± 0.05 V from that of the stack with no layer, for an unknown cause. So the zero of these shifts is unsure by about that much, and those from the blank were mostly more negative than the measured ones.", "threshold_shift_of_all_cells_V": {"mean": -1.388, "standard_error": 0.07, "cells": 127, "mean_from_the_stack_with_no_layer": -1.122}, "r2SCAN": {"vacuum_step_hafnia_less_silica_eV": -0.186, "slab_gap_eV": 2.675, "highest_filled_state_shares": {"Si": 0.03, "O": 0.94, "Hf": 0.0, "Na": 0.01, "Mo": 0.01}, "lowest_empty_state_shares": {"Si": 0.0, "O": 0.36, "Hf": 0.07, "Na": 0.01, "Mo": 0.55}, "threshold_shift_V": -1.647, "largest_force_left_eV_per_angstrom": 0.12, "dopants": {"Mo": {"effective_coordination_number": 4.03, "oxygen_bond_angstrom": 1.792, "share_of_its_oxygens_on_Si": 0.11, "share_of_its_oxygens_on_Hf": 0.44}, "Na": {"effective_coordination_number": 4.11, "oxygen_bond_angstrom": 2.324, "share_of_its_oxygens_on_Si": 0.69, "share_of_its_oxygens_on_Hf": 0.35}}, "Si_O_Si_bridges": 41, "oxygens_on_one_Si": 14, "O_O_bonds": 0}, "structure_from_the_learned_potentials": {"cell_angstrom": [10.5, 10.5, 29.0], "elements": "Si O O O O Si O Si O O O O O O O O Si O O O O Si Si O Si Si Si Si O O O O O O O O O Si O O O Si Si O O O Si O Si Si Si Si O O Si O O O O O O O Si Si O O Si Si O Si O O Hf O O O Hf O O Hf O Hf Hf Hf O O O Hf Hf Hf O O O O O O O O O O O Hf O Hf Hf O O O Hf Hf O Hf O Hf O O O O O Hf Hf O O O O O Hf O O O O Hf Hf O Hf O O O O O O O Hf Hf O Na O O O Mo O O O O Na Na O Na Na Na Mo", "tags": "11111001100110100000000001110111011111111100100110011011011010110000000121211111112121121212121212212222112111111121222221222111221221112222122211111111111111111", "positions_angstrom": [[9.744, 2.746, 10.854], [6.408, 4.528, 11.998], [3.519, 0.779, 18.065], [1.397, 6.322, 12.441], [4.12, 0.055, 10.527], [8.188, 0.898, 6.969], [1.486, 5.811, 5.32], [2.709, 10.469, 11.294], [8.666, 8.908, 10.602], [5.612, 6.841, 7.317], [10.018, 4.666, 8.579], [8.333, 6.269, 11.299], [2.366, 8.722, 14.839], [2.063, 1.444, 7.94], [7.294, 8.346, 12.829], [3.98, 1.221, 5.991], [5.26, 0.381, 6.562], [0.76, 6.857, 7.635], [5.217, 0.581, 8.163], [10.128, 4.132, 6.073], [8.543, 2.496, 7.296], [6.962, 6.324, 8.115], [1.515, 7.2, 6.229], [6.756, 0.891, 6.157], [4.861, 9.972, 9.271], [8.493, 7.793, 11.842], [10.413, 1.292, 13.474], [6.127, 9.935, 16.484], [9.312, 0.175, 5.995], [6.347, 0.674, 17.549], [8.373, 3.551, 10.459], [0.223, 3.97, 11.313], [3.102, 7.544, 6.443], [1.207, 7.964, 18.081], [2.49, 9.015, 11.954], [2.731, 1.319, 12.121], [6.267, 9.444, 9.89], [10.089, 0.501, 16.35], [1.597, 10.336, 10.082], [10.429, 1.76, 9.612], [6.676, 5.483, 9.473], [2.544, 2.688, 13.029], [1.259, 4.335, 6.034], [4.125, 8.691, 8.578], [1.576, 5.709, 9.93], [7.865, 5.227, 7.25], [2.407, 1.551, 6.31], [8.136, 7.444, 15.222], [6.938, 8.242, 14.447], [0.943, 5.465, 8.456], [9.067, 4.085, 7.328], [7.731, 9.144, 9.283], [3.513, 2.887, 14.238], [0.387, 9.993, 7.859], [9.335, 7.913, 16.239], [9.73, 1.318, 14.981], [1.448, 0.438, 5.614], [9.83, 7.871, 12.694], [2.647, 4.013, 11.989], [7.754, 7.709, 8.548], [1.02, 2.444, 13.527], [8.077, 10.421, 8.314], [7.407, 4.902, 10.87], [1.454, 5.026, 11.489], [0.643, 8.482, 5.677], [5.111, 9.277, 6.238], [0.287, 9.986, 6.236], [4.492, 8.036, 7.121], [2.027, 2.975, 5.576], [0.948, 0.635, 8.86], [1.867, 4.512, 7.537], [2.735, 6.239, 15.913], [8.474, 9.668, 22.141], [0.455, 10.28, 13.292], [4.593, 9.662, 23.628], [0.689, 3.082, 19.445], [2.173, 9.736, 18.163], [3.696, 8.233, 17.761], [9.058, 7.669, 17.843], [3.877, 7.945, 15.749], [7.433, 2.907, 16.248], [4.359, 7.828, 19.573], [0.639, 0.907, 23.238], [1.177, 8.4, 13.327], [7.359, 0.92, 21.858], [0.709, 5.843, 19.697], [5.824, 9.397, 19.655], [5.89, 0.914, 23.252], [9.606, 4.63, 19.35], [3.231, 6.152, 22.147], [0.106, 7.1, 15.625], [1.784, 9.654, 23.666], [8.683, 6.413, 20.015], [4.593, 6.156, 23.629], [9.354, 1.205, 17.711], [1.786, 6.152, 23.666], [8.671, 9.358, 19.983], [7.038, 6.168, 23.68], [1.788, 2.653, 23.665], [3.328, 6.139, 20.088], [4.643, 4.412, 21.664], [0.641, 7.905, 23.243], [4.639, 0.91, 21.666], [0.64, 4.405, 23.242], [7.524, 2.305, 18.073], [0.779, 4.547, 14.957], [4.596, 2.664, 23.621], [6.016, 6.624, 19.507], [10.344, 1.307, 19.61], [10.406, 7.796, 19.514], [3.324, 2.682, 20.111], [4.817, 0.752, 19.474], [0.701, 9.989, 19.541], [2.468, 4.343, 19.346], [9.886, 0.919, 21.654], [10.049, 5.052, 17.428], [9.89, 7.913, 21.659], [4.643, 7.904, 21.669], [9.843, 9.668, 23.612], [5.89, 4.414, 23.254], [8.476, 6.168, 22.147], [5.483, 7.577, 14.612], [7.361, 7.916, 21.862], [7.039, 2.666, 23.674], [7.036, 9.666, 23.671], [5.838, 4.706, 14.844], [5.761, 4.519, 19.646], [6.008, 2.413, 19.483], [2.112, 0.905, 21.85], [9.845, 6.163, 23.62], [8.725, 2.525, 19.931], [8.474, 2.669, 22.143], [3.229, 9.656, 22.149], [3.307, 9.597, 20.034], [7.372, 8.126, 19.078], [9.54, 9.507, 16.113], [9.888, 4.416, 21.658], [2.117, 7.903, 21.857], [7.361, 4.421, 21.863], [2.113, 4.404, 21.852], [1.137, 0.42, 16.81], [9.847, 2.664, 23.614], [5.892, 7.912, 23.256], [3.229, 2.656, 22.144], [8.553, 4.036, 13.853], [7.243, 0.359, 12.609], [6.95, 9.796, 15.029], [1.994, 4.265, 17.408], [6.46, 2.066, 13.677], [1.06, 5.452, 16.337], [7.526, 4.33, 18.661], [6.602, 8.589, 17.277], [4.6, 9.871, 15.98], [4.364, 4.47, 18.391], [1.186, 8.041, 10.105], [4.023, 4.202, 16.103], [9.488, 1.694, 12.13], [9.774, 5.765, 13.672], [3.184, 1.128, 15.675], [4.56, 4.902, 13.017], [7.047, 3.478, 14.498]]}, "structure_after_r2SCAN": {"cell_angstrom": [10.5, 10.5, 29.0], "elements": "Si O O O O Si O Si O O O O O O O O Si O O O O Si Si O Si Si Si Si O O O O O O O O O Si O O O Si Si O O O Si O Si Si Si Si O O Si O O O O O O O Si Si O O Si Si O Si O O Hf O O O Hf O O Hf O Hf Hf Hf O O O Hf Hf Hf O O O O O O O O O O O Hf O Hf Hf O O O Hf Hf O Hf O Hf O O O O O Hf Hf O O O O O Hf O O O O Hf Hf O Hf O O O O O O O Hf Hf O Na O O O Mo O O O O Na Na O Na Na Na Mo", "tags": "11111001100110100000000001110111011111111100100110011011011010110000000121211111112121121212121212212222112111111121222221222111221221112222122211111111111111111", "positions_angstrom": [[9.702, 2.758, 10.727], [6.424, 4.559, 11.949], [3.376, 0.55, 17.633], [1.355, 6.327, 12.352], [4.098, -0.026, 10.531], [8.188, 0.898, 6.969], [1.486, 5.811, 5.32], [2.691, 10.42, 11.328], [8.713, 8.919, 10.525], [5.612, 6.841, 7.317], [10.018, 4.666, 8.579], [8.409, 6.206, 11.127], [2.116, 8.808, 14.853], [2.063, 1.444, 7.94], [7.156, 8.201, 12.494], [3.98, 1.221, 5.991], [5.26, 0.381, 6.562], [0.76, 6.857, 7.635], [5.217, 0.581, 8.163], [10.128, 4.132, 6.073], [8.543, 2.496, 7.296], [6.962, 6.324, 8.115], [1.515, 7.2, 6.229], [6.756, 0.891, 6.157], [4.861, 9.972, 9.271], [8.49, 7.743, 11.672], [10.349, 1.225, 13.218], [6.006, 9.795, 16.081], [9.312, 0.175, 5.995], [6.18, 0.498, 17.175], [8.323, 3.542, 10.311], [0.153, 3.993, 11.224], [3.102, 7.544, 6.443], [1.126, 7.699, 17.648], [2.529, 8.952, 11.98], [2.812, 1.288, 12.106], [6.271, 9.433, 9.861], [9.917, 0.352, 15.997], [1.6, 10.334, 10.084], [10.428, 1.794, 9.511], [6.605, 5.478, 9.441], [2.512, 2.67, 12.943], [1.259, 4.335, 6.034], [4.125, 8.691, 8.578], [1.63, 5.684, 9.895], [7.865, 5.227, 7.25], [2.407, 1.551, 6.31], [7.987, 7.259, 14.862], [6.799, 8.082, 14.097], [0.943, 5.465, 8.456], [9.067, 4.085, 7.328], [7.738, 9.15, 9.259], [3.43, 2.9, 14.174], [0.387, 9.993, 7.859], [9.22, 7.766, 15.816], [9.588, 1.218, 14.667], [1.448, 0.438, 5.614], [9.713, 7.842, 12.66], [2.598, 3.99, 11.9], [7.754, 7.709, 8.548], [0.97, 2.354, 13.323], [8.077, 10.421, 8.314], [7.407, 4.885, 10.783], [1.408, 5.01, 11.439], [0.643, 8.482, 5.677], [5.111, 9.277, 6.238], [0.287, 9.986, 6.236], [4.492, 8.036, 7.121], [2.027, 2.975, 5.576], [0.948, 0.635, 8.86], [1.867, 4.512, 7.537], [2.626, 6.166, 15.384], [8.366, 9.463, 21.682], [0.428, 10.242, 12.988], [4.485, 9.456, 23.169], [0.561, 2.874, 18.924], [2.027, 9.512, 17.701], [3.622, 8.055, 17.319], [8.955, 7.542, 17.41], [3.747, 7.878, 15.358], [7.198, 2.662, 15.787], [4.246, 7.629, 19.138], [0.531, 0.702, 22.78], [1.048, 8.33, 13.266], [7.251, 0.714, 21.399], [0.603, 5.621, 19.275], [5.7, 9.202, 19.221], [5.782, 0.709, 22.793], [9.5, 4.422, 18.891], [3.123, 5.947, 21.688], [0.017, 7.014, 15.18], [1.676, 9.449, 23.207], [8.581, 6.213, 19.552], [4.485, 5.951, 23.17], [9.098, 0.965, 17.313], [1.678, 5.946, 23.207], [8.55, 9.178, 19.546], [6.93, 5.963, 23.221], [1.68, 2.448, 23.206], [3.213, 5.949, 19.637], [4.535, 4.206, 21.205], [0.533, 7.7, 22.784], [4.531, 0.704, 21.208], [0.532, 4.199, 22.783], [7.358, 2.141, 17.634], [0.668, 4.482, 14.532], [4.488, 2.458, 23.162], [5.91, 6.442, 19.061], [10.216, 1.083, 19.126], [10.305, 7.579, 19.08], [3.19, 2.458, 19.655], [4.688, 0.568, 19.025], [0.566, 9.748, 19.098], [2.354, 4.141, 18.922], [9.778, 0.714, 21.196], [9.958, 4.967, 16.979], [9.782, 7.708, 21.2], [4.535, 7.699, 21.21], [9.735, 9.463, 23.154], [5.782, 4.209, 22.795], [8.368, 5.962, 21.688], [5.329, 7.442, 14.185], [7.253, 7.711, 21.403], [6.931, 2.46, 23.215], [6.928, 9.46, 23.212], [5.83, 4.689, 14.588], [5.684, 4.346, 19.238], [5.875, 2.245, 19.066], [2.004, 0.699, 21.392], [9.737, 5.957, 23.161], [8.62, 2.329, 19.487], [8.366, 2.463, 21.684], [3.121, 9.45, 21.69], [3.169, 9.378, 19.574], [7.254, 7.955, 18.648], [9.462, 9.351, 15.632], [9.78, 4.211, 21.199], [2.009, 7.698, 21.398], [7.253, 4.216, 21.404], [2.005, 4.199, 21.393], [0.922, 0.365, 16.563], [9.739, 2.459, 23.156], [5.784, 7.706, 22.797], [3.121, 2.451, 21.685], [8.51, 3.822, 13.564], [7.115, 0.215, 12.474], [6.866, 9.65, 14.647], [1.927, 4.172, 16.958], [6.233, 2.051, 13.19], [0.984, 5.349, 15.927], [7.427, 4.146, 18.203], [6.463, 8.43, 16.842], [4.51, 9.778, 15.509], [4.267, 4.275, 18.011], [2.046, 7.948, 9.949], [4.025, 4.214, 15.814], [9.415, 1.655, 11.918], [9.55, 5.667, 13.419], [3.087, 1.059, 15.43], [4.498, 5.104, 12.861], [6.903, 3.397, 14.068]]}, "run_times": ["melt and quench of 2 cells with the learned potential PET-MAD, 64 runs (161 atoms): 1,928 to 7,036 s each on 4 vCPUs (AMD EPYC, Intel Xeon).", "r²SCAN relaxation, 127 runs (161 atoms): 103 to 718 s each on 16 vCPUs (AMD EPYC, Intel Xeon).", "HSE06 single point, 4 runs (161 atoms): 745 to 790 s each on 16 vCPUs (AMD EPYC, Intel Xeon)."]}